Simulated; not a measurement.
{"formula": "Mg2SbN3", "space_group": "Cmc2_1", "property": "dielectric response", "method": {"name": "r²SCAN perturbation theory, at 0 K", "program": "dft", "known_error": "In our tests against measurements, in r²SCAN, electronic permittivities of main-group and closed-shell compounds were typically 4% too high (65 crystals), and static ones under 20 were 4% off (85, mostly measured at room temperature)."}, "notes": ["The indices and the reflectance, at normal incidence, hold well below the gap and above the vibrations, and the polarisability is by Clausius and Mossotti's relation. A single permittivity is a mean over directions, and the single index and the reflectance follow from the mean electronic permittivity. The principal indices are listed lowest first, and the birefringence is their spread.", "Tensors have x along a and y in the plane of a and b, and a Born tensor is that of the atom at its site's listed position, with a row for each direction of the field. An element's sites are numbered in the structure's order.", "The listed frequencies are harmonic, at Γ and transverse, with each degenerate set given once. Stability away from Γ wasn't calculated.", "The static permittivity is for a cell that keeps its shape, so it leaves out any part from a piezoelectric strain.", "The values leave out spin–orbit coupling.", "The remaining notes are on the crystal's structure and ground state.", "The gap in r²SCAN is typically 20 to 30% too narrow, by our tests."], "values": {"static_permittivity": 8.92, "electronic_permittivity": 4.99, "ionic_permittivity": 3.93, "refractive_index": 2.23, "principal_refractive_indices": [2.197, 2.203, 2.301], "birefringence": 0.104, "reflectance_below_the_gap": 0.146, "electronic_polarisability_Å3_per_formula_unit": 11.0, "static_permittivity_tensor": [[8.06, 0, 0], [0, 8.34, 0], [0, 0, 10.4]], "electronic_permittivity_tensor": [[4.83, 0, 0], [0, 4.85, 0], [0, 0, 5.29]], "born_charges_e": [{"site": "Mg", "mean": 1.93, "tensor": [[1.95, 0.34, -0.17], [-0.25, 1.91, 0.15], [0.17, -0.12, 1.95]]}, {"site": "Sb", "mean": 3.44, "tensor": [[3.16, 0, 0], [0, 3.33, 0.51], [0, -0.56, 3.82]]}, {"site": "N1", "mean": -2.53, "tensor": [[-1.86, 0, 0], [0, -2.57, -0.5], [0, -0.5, -3.16]]}, {"site": "N2", "mean": -2.39, "tensor": [[-2.6, 0.11, 0.13], [0.35, -2.29, -0.14], [0.03, 0.01, -2.28]]}], "infrared_active_frequencies_cm-1": [147, 204, 223, 244, 268, 302, 311, 320, 338, 343, 378, 444, 463, 475, 497, 505, 508, 522, 540, 574, 644, 653, 721, 730, 741], "permittivity_that_each_adds": [0.0, 0.0, 0.02, 0.01, 0.0, 0.1, 0.04, 0.09, 0.04, 0.02, 0.0, 0.14, 1.17, 0.24, 0.16, 0.16, 0.34, 0.59, 0.04, 0.08, 0.14, 0.18, 0.29, 0.04, 0.02], "other_optical_frequencies_cm-1": [139, 256, 272, 332, 432, 482, 501, 716], "highest_polar_longitudinal_frequency_cm-1": 805}, "structure": {"cell": {"a": 10.256, "b": 5.897, "c": 5.357}, "sites": [["Mg", "8b", 0.1703, 0.1622, 0], ["Sb", "4a", 0, 0.3245, 0.4942], ["N", "4a", 0, 0.347, 0.8752], ["N", "8b", 0.1605, 0.1745, 0.3894]], "relaxed_in": "r²SCAN", "starting_structure": "a calculated one from the Materials Project"}, "ground_state": {"method": "r²SCAN", "program": "dft", "energy_above_hull_meV_per_atom": 0, "magnetic_order": "none"}, "notes_on_the_results": {"notes": ["Of the 3.93 that the ions add to the mean permittivity, 1.17 comes from the vibration at 463 cm⁻¹ (kinetic energy 69% N and 30% Mg), 0.59 from that at 522 cm⁻¹ (71% N and 28% Mg) and 0.34 from that at 508 cm⁻¹ (83% N and 17% Mg). The lowest vibration that adds 0.1 or more is at 444 cm⁻¹ (84% N and 11% Mg), and adds 0.14. The polar vibrations' mean frequency, weighted by what each adds and taken over inverse squares, is 482 cm⁻¹.", "The lowest optical vibration's kinetic energy is 73% Sb, 14% N and 13% Mg, and the highest one's 96% N."]}, "run_times": {"this_property": ["r²SCAN DFPT Γ-point phonons, permittivity and Born charges with their ground state (12 atoms, 96 k-points, 384-point k-mesh for the field's response in a reduced basis): 8.9 min on 16 vCPUs (AMD EPYC)."]}}